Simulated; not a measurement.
{"formula": "HfZrZn6", "space_group": "P-6m2", "property": "orbital make-up of the electronic states", "method": {"name": "r²SCAN, with Löwdin's projections of the states", "program": "our DFT code", "known_error": "In our tests on 61 crystals, our DFT code and VASP agreed within 0.05 eV on a centre and 1 point on a share nine times in ten, but another choice of orbitals often changes a share by 10 to 60% of itself, and typically moves a centre by 0.1 eV, or by 0.3 for an early metal's d and 0.7 for a metal's p."}, "notes": ["Our DFT code projects the states on free atoms' orbitals, made orthogonal by Löwdin's method, and our own script averages over energy, so counts and shares are approximate.", "A shell's centre is the mean energy of the middle 80% of its filled states, over all its element's atoms, and its marks are the means around their 10% and 90% points. Its count includes its share of the bonds, so a formally empty shell has one too.", "In our tests against measurement (in arXiv:1505.05245 and arXiv:2007.11150), r²SCAN put the d states of Zn and Cd 1.6 to 3.2 eV too high.", "Energies are from the Fermi level, and states are counted down to −17 eV. A shell may have gaps between its marks, so its centre is a mean and needn't be a level. Weight in a distant band can pull a mark far out, and the centre too.", "Densities of states are of both spins, and are converged to about 5%, except beside narrow peaks and in dips. Those at the Fermi level are averaged over about 0.1 eV, so beside a steep edge they take in its tail.", "The rest of the states lies in shells that aren't named, such as most elements' outer s, or in no orbital, as between the atoms. Most metals' empty p shells aren't projected on, so their neighbours' counts and shares take in part of that weight.", "These states are calculated without spin–orbit coupling, which would split Hf 5d."], "values": {"filled_shells": {"Hf 5d": {"electrons_per_atom": 4.1, "centre_eV": -2.12, "lower_mark_eV": -6.1, "upper_mark_eV": -0.4}, "Zr 4d": {"electrons_per_atom": 4.0, "centre_eV": -1.98, "lower_mark_eV": -5.9, "upper_mark_eV": -0.4}, "Zn 3d": {"electrons_per_atom": 9.9, "centre_eV": -7.54, "lower_mark_eV": -8.1, "upper_mark_eV": -7.1}}, "states_at_the_fermi_level_per_eV_per_atom": 0.44, "mean_states_per_eV_per_atom_in_ranges_from_the_fermi_level": {"−1.5 to 0 eV": 0.5, "−0.3 to 0 eV": 0.38, "0 to 0.3 eV": 0.36, "0 to 1.5 eV": 0.35}, "shares_at_the_fermi_level_percent": {"Zr 4d": 32, "Hf 5d": 32, "Zn 3d": 3, "the rest": 33}, "states_at_the_fermi_level_per_eV_per_atom_of_its_element": {"Hf 5d": 1.12, "Zr 4d": 1.13, "Zn 3d": 0.016}}, "structure": {"cell": {"a": 5.818, "c": 4.319}, "sites": [["Hf", "1a", 0, 0, 0], ["Zr", "1d", "1/3", "2/3", 0.5], ["Zn", "3j", 0.5104, 0.4896, 0], ["Zn", "3k", 0.8247, 0.1753, 0.5]], "relaxed_in": "r²SCAN", "starting_structure": "a calculated one, made by putting other elements into a structure from the Materials Project or the Crystallography Open Database and relaxing it with the learned potential PET-OMat"}, "ground_state": {"method": "r²SCAN", "program": "our DFT code", "energy_above_hull_meV_per_atom": 8, "magnetic_order": "none"}, "notes_on_the_results": {"notes": ["Within 1.5 eV of the Fermi level the density of states, per eV and atom and averaged over about 0.1 eV, is highest (0.68) at −1.00 eV. It stays above half of that from −1.78 to −0.33 eV, which reaches beyond those 1.5 eV. Within 1.5 eV of the Fermi level it is lowest (0.25) at +1.45 eV."]}, "run_times": {"this_property": ["Our DFT code, r²SCAN single point with density of states (8 atoms, 392 k-points, 2,535-point k-mesh for the density of states): 62 s on 4 vCPUs (AMD EPYC)."]}}